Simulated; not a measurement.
{"molecule": "MoCl2(OMe)", "what": "The cross section and rate for the ionisation of dichloro(methoxo)molybdenum by electrons, with its polarisability, in the gas", "formula": "CH3Cl2MoO", "ligands": {"OMe": "methoxo"}, "about": "Each species is calculated as one molecule in vacuum, in its lowest form found. Molecules are chosen to fill series, and some have never been made.", "series": ["The ions of MCl2(OMe), in the gas", "The ions of MoCl2X, in the gas", "The ions of MoClₙ(OMe), in the gas", "The ions of MoCl₃₋ₙ(OMe)ₙ, in the gas"], "method": {"structure": "The lowest form found of the neutral, a quartet, from starts that the learned potential OrbMol-v2 proposed. It was relaxed in ωB97X-D3(BJ), in PySCF.", "cross_section": "The binary-encounter-Bethe (BEB) model of Kim and Rudd (Phys. Rev. A 50, 3954), a formula with no fitted constant, on the binding and kinetic energies of Hartree–Fock orbitals from PySCF 2.15.1. Those are in def2-TZVP. The level with the largest share (80%) of the orbital that ωB97X-D3(BJ)'s ion lacks is moved to ωB97M-V's vertical ionisation energy, as is any that lies above that, and the others keep Hartree–Fock's energies, which are often too deep. The rates depend strongly on those levels, so they're rougher than the peak. It's the total over all the ions that a collision gives, but leaves out excitation followed by autoionisation. Orbitals of like energies are listed together. Atoms beyond Ne have that basis uncontracted, and SBKJC core potentials, after Huo and Kim (Chem. Phys. Lett. 319, 576). Ionisation from those cores is left out.", "on_G₀W₀'s_levels": "The same sum, on ωB97X-D3(BJ)'s orbitals in that basis, with their binding energies from PySCF's G₀W₀ (density-fitted, by analytic continuation), and with no level moved. Each estimates a band of the photoelectron spectrum, without spin–orbit coupling, though beyond about 20 eV a real band often breaks up into satellites. Levels that DFT puts deeper than 40 eV only keep DFT's energies, and are marked so. A level's make-up is Löwdin's, in the free atoms' orbitals. Each spin has levels of its own, which only roughly stand for the ion's multiplets.", "dipole_and_polarisability": "ωB97M-V without its VV10 term, in PySCF, with all electrons in x2c-TZVPPall and diffuse functions. The polarisability is the electronic part alone, from the dipole in small static fields."}, "checks_against_measurements": ["On 1 measured peak cross section of a transition metal's compound, BEB on Hartree–Fock's levels is off by 0.30 Å² (2.0%), but that is too few to judge. BEB on G₀W₀'s levels is off by 9.7%.", "The rates, and the cross sections away from the peak, aren't checked.", "On 23 measured first photoelectron bands of transition metals' compounds (mostly closed shells), G₀W₀ is off by a mean of 0.25 eV (2.6%) and at most 0.7 eV, which passes the limit of 5% that was set beforehand. Their deeper levels aren't checked.", "On 16 measured polarisabilities (of hydrides, halides, three metallocenes and OsO4), ωB97M-V is off by a mean of 0.31 Å³ (3.6%), which passes the limit of 6% that was set beforehand, as do its trends. It had no case like this one, so this counts as unchecked."], "vertical_ionisation_energy_eV": {"ωB97M-V": 8.76, "PBE0-D3(BJ)": 8.66, "r²SCAN-D4": 8.41, "B2GP-PLYP-D3(BJ)": 8.53, "CCSD(T)": 8.64}, "Hartree–Fock_orbitals_[binding_eV,kinetic_eV,electrons]": [[10.8, 43.3, 1], [11.0, 47.9, 1, "moved to the ionisation energy"], [11.5, 47.1, 1], [12.2, 30.9, 1], [12.4, 26.6, 1], [12.6, 22.8, 2], [12.8, 26.0, 2], [12.8, 36.3, 1], [13.1, 39.7, 1], [13.5, 34.8, 1], [13.8, 46.8, 1], [14.3, 25.3, 1], [14.3, 33.2, 2], [14.4, 41.7, 1], [14.7, 37.6, 1], [14.9, 32.9, 1], [17.3, 46.7, 1], [17.8, 35.3, 2], [17.9, 48.3, 1], [18.2, 41.9, 2], [25.6, 43.6, 2], [29.0, 15.7, 4], [36.7, 72.1, 2], [48.2, 51.6, 1], [50.6, 50.0, 2], [54.8, 49.9, 2], [56.1, 49.6, 1], [81.8, 33.2, 1], [86.0, 32.6, 1], [307.5, 436.0, 2], [560.2, 794.4, 2]], "BEB_cross_section_Å²": {"10 eV": 0.0863, "12 eV": 0.299, "15 eV": 1.65, "20 eV": 4.89, "30 eV": 9.47, "50 eV": 13.3, "70 eV": 14.3, "100 eV": 14.1, "200 eV": 11.3, "500 eV": 6.74, "1000 eV": 4.1}, "its_peak": {"eV": 78, "Å²": 14.3}, "BEB_rate_coefficient_for_Maxwellian_electrons_m³_per_s": {"kT = 2 eV": {"value": 2.7e-16, "with_the_methods'_highest_and_lowest_ionisation_energies": [2.7e-16, 2.9e-16]}, "kT = 3 eV": {"value": 2.4e-15, "with_the_methods'_highest_and_lowest_ionisation_energies": [2.4e-15, 2.5e-15]}, "kT = 5 eV": {"value": 1.7e-14, "with_the_methods'_highest_and_lowest_ionisation_energies": [1.7e-14, 1.7e-14]}, "kT = 10 eV": {"value": 9.4e-14, "with_the_methods'_highest_and_lowest_ionisation_energies": [9.4e-14, 9.5e-14]}}, "on_G₀W₀'s_levels": {"G₀W₀_levels_[binding_eV,kinetic_eV,electrons,make-up]": [[8.8, 49.3, 1, "60% Mo 4d, 39% Cl 3p"], [8.9, 54.9, 1, "65% Mo 4d"], [9.3, 47.3, 1, "74% Mo 4d"], [11.4, 34.9, 2, "68% Cl 3p, 24% O 2p"], [11.8, 28.5, 3, "79% Cl 3p"], [11.9, 31.2, 2, "72% Cl 3p"], [11.9, 34.3, 1, "64% Cl 3p, 23% O 2p"], [12.3, 26.1, 1, "84% Cl 3p"], [12.5, 42.4, 1, "35% O 2p, 30% Cl 3p"], [12.7, 29.9, 1, "61% Cl 3p, 38% Mo 4d"], [12.9, 44.2, 1, "30% O 2p, 21% Mo 4d"], [13.1, 33.1, 1, "53% Cl 3p, 21% Mo 4d"], [13.2, 26.3, 1, "80% Cl 3p"], [13.4, 33.4, 1, "49% Cl 3p, 25% Mo 4d"], [13.5, 28.8, 1, "72% Cl 3p, 22% Mo 4d"], [16.1, 44.0, 2, "40% O 2p, 32% C 2p"], [16.4, 34.6, 2, "44% C 2p, 27% O 2p"], [16.7, 45.1, 2, "40% O 2p, 32% C 2p"], [22.9, 45.9, 2, "37% C 2s, 31% H 1s"], [24.4, 15.9, 4, "91% Cl 3s"], [31.2, 72.4, 2, "65% O 2s"], [44.4, 51.0, 1, "100% Mo 4p", "DFT's"], [46.0, 49.8, 2, "97% Mo 4p", "DFT's"], [47.8, 50.0, 3, "98% Mo 4p", "DFT's"], [72.8, 33.2, 1, "98% Mo 4s", "DFT's"], [74.7, 33.1, 1, "98% Mo 4s", "DFT's"], [281.5, 435.6, 2, "99% C 1s", "DFT's"], [524.2, 793.8, 2, "100% O 1s", "DFT's"]], "BEB_cross_section_Å²": {"10 eV": 0.187, "12 eV": 0.662, "15 eV": 2.87, "20 eV": 6.72, "30 eV": 11.9, "50 eV": 16.0, "70 eV": 16.9, "100 eV": 16.4, "200 eV": 13.0, "500 eV": 7.64, "1000 eV": 4.63}, "its_peak": {"eV": 73, "Å²": 16.9}, "BEB_rate_coefficient_for_Maxwellian_electrons_m³_per_s": {"kT = 2 eV": 4.8e-16, "kT = 3 eV": 3.8e-15, "kT = 5 eV": 2.4e-14, "kT = 10 eV": 1.2e-13}, "agreement": "Its first level, at 8.82 eV, is within 1% of ωB97M-V's vertical ionisation energy without its spin–orbit shift. Its peak is 18% above that on Hartree–Fock's levels, and its rate at kT = 3 eV is 59% above theirs."}, "in_ωB97M-V": {"dipole_moment_D": 3.05, "mean_polarisability_Å³": 12.9}, "atoms_in_ωB97X-D3(BJ)_Å": "Mo 0.000 0.000 0.000; Cl -1.146 -1.891 0.502; Cl -0.621 2.044 0.762; C 2.879 -0.385 -0.261; O 1.613 -0.162 -0.873; H 3.537 0.453 -0.498; H 3.303 -1.308 -0.661; H 2.789 -0.475 0.827", "run_times": ["ωB97X-D3(BJ) relaxations of a neutral species, with its vibrations, and its single points in four functionals and with spin–orbit coupling, and its ions at that structure, its Hartree–Fock orbitals and its dipole in small fields, in PySCF (8 atoms): 1,576 s on 8 vCPUs (Intel Xeon).", "ωB97X-D3(BJ) single points of a neutral and its cation, with the neutral's Hartree–Fock orbitals and G0W0 levels, in PySCF (8 atoms): 112 s on 4 vCPUs (Intel Xeon)."]}